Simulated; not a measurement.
{"formula": "ZrSnTe", "space_group": "P4/nmm", "property": "dilute substitutional solute", "of": {"solute": "Cr"}, "method": {"name": "r²SCAN supercell, relaxed in a fixed cell and corrected for its strain", "program": "dft", "known_error": "In pure non-magnetic metals, plain r²SCAN missed 22 measured heats of solution by 0.13 eV on average and up to 0.5, 32 changes of volume by 0.6 Å³ and up to 3.8, with transition metals' the worst, and 18 bindings with a vacancy by 0.07 eV and up to 0.2, and all three heats at saturation were 0.3 to 0.7 eV too high; no compound was checked."}, "notes": ["One atom of Cr took the place of one of Zr or Sn or Te in a supercell of 48 atoms that repeats every 11.6 Å, and the atoms were relaxed in the fixed cell. Each of three unlike sites was calculated.", "The values leave out spin–orbit coupling."], "values": {"replaces": "Zr", "heat_of_solution_from_its_element_eV": 0.9, "chemical_potential_of_the_replaced_atom_for_that_heat_from_its_element_eV": -1.49, "heat_of_solution_at_saturation_eV": 0.9, "change_of_volume_Å3_per_solute_atom": 0.1, "solute_moment_μB": 3.9}, "structure": {"origin_choice": 2, "cell": {"a": 4.095, "c": 8.785}, "sites": [["Zr", "2c", 0.25, 0.25, 0.2635], ["Sn", "2a", 0.75, 0.25, 0], ["Te", "2c", 0.25, 0.25, 0.6198]], "relaxed_in": "r²SCAN", "starting_structure": "a calculated one from the Materials Project"}, "ground_state": {"method": "r²SCAN", "program": "dft", "energy_above_hull_meV_per_atom": 0, "magnetic_order": "none"}, "notes_on_the_results": {"notes": ["Its heat of solution on Zr is 0.90 eV, counted from antiferromagnetic bcc Cr (space group Im-3m). That is for the growth of the host that favours the solute most, with a chemical potential, counted from the element at 0 K, of −1.49 eV for Zr, in equilibrium with elemental Sn and solid ZrTe₂ from the Materials Project. The heat would be 0.92 eV on Sn and 2.56 eV on Te, in the growth that favours each. So those differences needn't be site preferences. The Cr prefers the site of Zr to that of Sn by 0.22 eV where the host is grown poorest in Zr, the site of Sn to that of Zr by 0.46 eV where it is poorest in Sn, and the site of Sn to that of Zr by 0.31 eV where it is poorest in Te. None of the compounds of Cr that were calculated would form first in that growth, so the heat at saturation is the same. The higher the heat at saturation, the less dissolves. r²SCAN puts the magnetic metal Cr too low in energy beside many of its compounds, so a heat that is counted from it may be some tenths of an eV too high, above all where the solute loses its moment.", "With the Cr on Zr, relaxing moves the nearest atoms: 5 Te by 0.01 Å outwards on average; 4 Sn by 0.01 Å inwards. The Cr ends 0.18 Å off the site, and as nearest neighbours has 4 Sn at 2.95 Å and 5 Te at 3.16 to 3.28 Å. By the cell's stress and the host's bulk modulus, each atom of Cr would hardly change the crystal's volume, by 0.1 Å³. The Cr has a moment of 3.89 μB. A real solute's may fluctuate or be screened, which this calculation can't show, and its size and heat depend on it. The cell has a net moment of 4.24 μB, along the solute's.", "On Sn the Cr would change the volume by −6.7 Å³, has a moment of 3.77 μB, and has 4 Sn at 2.77 Å and 4 Zr at 3.14 Å. On Te it would change the volume by −4.3 Å³, has a moment of 4.01 μB, and has 5 Zr at 3.00 to 3.19 Å and 4 Te at 3.31 Å.", "No site between the atoms was calculated. Each cell was relaxed again after the Cr had been pushed 0.3 Å off its place, so that no symmetry could hold it. That gained no more than 0.02 eV. A lower form may still have been missed. Zero-point motion and the entropy of vibrations are left out."]}, "run_times": {"this_property": ["Choice of a supercell: 4 s on 16 vCPUs (AMD EPYC).", "r²SCAN single point, 3 runs (6 atoms, 1,000 k-points): 17 to 19 s each on 4 vCPUs (AMD EPYC), summing to 54 s.", "r²SCAN single point, 6 runs (48 atoms, spin-polarised): from 35 s (16 k-points) to 3.2 min (5×5×5 k-mesh) on 16 vCPUs (AMD EPYC), summing to 11 min.", "r²SCAN relaxation in a fixed cell, 12 runs (48 atoms, 16 k-points): from 23 s (4 steps) to 3.0 min (spin-polarised, 5 steps) on 16 vCPUs (AMD EPYC), summing to 15 min.", "Together these used 7.2 vCPU-hours.", "Its runs, timed or not, include those on the perfect crystal, but not any shared ones behind its elements' energies and its competing phases."]}}